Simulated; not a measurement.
{"formula": "C4H14O6P2Sn", "space_group": "P2_1/c", "property": "band gap", "method": {"name": "HSE06, without phonons or spin–orbit coupling, but for the values that name the coupling", "program": "dft"}, "notes": ["HSE06's band edges were sought on its k-mesh, at points where the ground state's bands lie at or near their edges, and where its own levels pointed to a narrower gap. So a place that symmetry doesn't fix is usually taken from those bands, and is only rough.", "The change that spin–orbit coupling makes to the gap is from HSE06 made self-consistent with it.", "Coordinates of k are in the reciprocal axes of the conventional cell."], "structure": {"cell": {"a": 5.157, "b": 16.126, "c": 7.79, "beta": 127.22}, "sites": [["Sn", "2a", 0, 0, 0], ["H", "4e", 0.1258, 0.209, 0.7978], ["H", "4e", 0.1425, 0.6065, 0.0237], ["H", "4e", 0.2829, 0.1904, 0.3112], ["H", "4e", 0.2486, 0.2243, 0.5151], ["H", "4e", 0.255, 0.6489, 0.6775], ["H", "4e", 0.4393, 0.5708, 0.883], ["H", "4e", 0.4399, 0.0823, 0.7866], ["C", "4e", 0.1389, 0.2266, 0.3439], ["C", "4e", 0.3565, 0.5866, 0.7211], ["P", "4e", 0.2527, 0.6046, 0.2384], ["O", "4e", 0.0454, 0.5416, 0.2479], ["O", "4e", 0.1914, 0.6959, 0.2835], ["O", "4e", 0.3831, 0.0942, 0.1109]], "relaxed_in": "r²SCAN+rVV10", "starting_structure": "a measured one from the Crystallography Open Database"}, "values": {"band_gap_eV": 7.1, "gap_type": "indirect", "valence_top_at": "zone-boundary point k = (0, 0.5, 0.5)", "conduction_bottom_at": "near k = (0.44, 0, −0.49)", "least_direct_gap_eV": 7.21, "least_direct_gap_at": "near k = (0.06, 0.06, 0.35)", "band_gap_with_spin_orbit_eV": 7.1, "least_direct_gap_with_spin_orbit_eV": 7.21}, "ground_state": {"method": "r²SCAN+rVV10", "program": "dft", "energy_above_hull_meV_per_atom": 133, "band_gap_eV": 6.13, "band_gap_with_spin_orbit_eV": 6.13, "magnetic_order": "none"}, "notes_on_the_results": {"notes": ["The remaining notes are on the crystal's structure and ground state.", "Its volume ends 7% smaller than in the measured structure from which it began. The calculation leaves out thermal and zero-point expansion."], "on_the_method": {"known_error": "In our tests on 19 crystals other than halides to which it gave over 6 eV, HSE06 missed the measured gap, mostly an edge of absorption, by 0.65 eV on average, and was usually too narrow."}}, "run_times": {"this_property": ["HSE06 single point with band energies, 2 runs (54 atoms): 53 s (12 k-points, bands at 10 k-points) and 66 s (10 k-points, bands at 3 k-points) on 16 vCPUs.", "HSE06+SOC single point with band energies (54 atoms, 10 k-points, bands at 3 k-points): 2.6 min on 32 vCPUs (AMD EPYC).", "Together these used 1.9 vCPU-hours."]}}